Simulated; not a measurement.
{"formula": "CaAgCoF6", "space_group": "Cc", "property": "refractive index and optical absorption", "method": {"name": "r²SCAN+U by independent particles, moved to HSE06's gap, without excitons, local fields, phonons or spin–orbit coupling", "program": "dft", "known_error": "We have no test on magnets, and in our tests on 54 other crystals with direct gaps over 1.2 eV, it missed the refractive index measured below the gap by 3% on average."}, "notes": ["The onsets share the error of HSE06's gap. In our tests on 44 magnetic insulators of 3d metals, HSE06 missed the measured gap, mostly an edge of absorption, by 0.7 eV on average, and was usually too wide.", "Coordinates of k are in the reciprocal axes of the conventional cell.", "The remaining notes are on the crystal's structure and ground state.", "The crystal's structure is within 0.1 Å of space group P-31c.", "In our tests on five chlorides and bromides, the gap in r²SCAN with a U was up to 1.5 eV too narrow. We have tested no fluoride, whose gap may be several eV too narrow.", "r²SCAN+U can choose the wrong magnetic order, or give one to a crystal that really has none.", "With a U, an order of the d orbitals can distort a crystal far more than it really does."], "caution": "Some of these results are doubtful; see the notes after them.", "structure": {"cell": {"a": 5.689, "b": 9.86, "c": 9.174, "beta": 90.19}, "sites": [["Ag", "4a", 0, 0.0006, 0], ["Ca", "4a", 0.0036, 0.3358, 0.7499], ["Co", "4a", 0.0014, 0.3318, 0.2495], ["F", "4a", 0.1364, 0.4783, 0.1337], ["F", "4a", 0.1504, 0.1914, 0.1375], ["F", "4a", 0.2174, 0.1724, 0.6364], ["F", "4a", 0.2861, 0.327, 0.3617], ["F", "4a", 0.3503, 0.3092, 0.8657], ["F", "4a", 0.3631, 0.0244, 0.8618]], "relaxed_in": "r²SCAN+U (U = 2.3 eV on Co)", "starting_structure": "a calculated one from the Alexandria database"}, "values": {"refractive_index_at_long_wavelengths": 1.74, "electronic_permittivity": 3.01, "refractive_index_at_589_nm": 2.23, "refractive_index_at_589_nm_by_polarisation": {"at 32° from a": 2.06, "at 32° from c": 2.23, "along b": 2.39}, "birefringence_at_long_wavelengths": 0.056, "birefringence_at_589_nm": 0.327, "abbe_number": null, "onset_of_direct_absorption_at_1_per_μm_eV": 2.18, "onset_above_band_gap_eV": 0.01, "onset_of_direct_absorption_at_10_per_μm_eV": 2.23, "direct_absorption_at_589_nm_per_μm": 0, "efficiency_of_an_ideal_solar_cell_0.5_μm_thick_by_direct_absorption_percent": 16.9}, "ground_state": {"method": "r²SCAN+U", "program": "dft", "energy_above_hull_meV_per_atom": 69, "magnetic_order": "antiferromagnetic"}, "notes_on_the_results": {"notes": ["Every transition is moved up by 1.38 eV, which makes the least direct gap 2.18 eV, as in HSE06. That is also its band gap, to within 0.02 eV.", "The transition across r²SCAN+U's least direct gap, at a point near k = (0.31, 0.92, −0.31), is weak: its Kane energy 2|p|²/m is 0.04 eV, as a mean over polarisations. No transition at that point up to 3.0 eV higher has a mean Kane energy of 1 eV. But absorption is strong just above that gap, so the transition across the least direct gap doesn't describe the edge.", "The polarisations' onsets lie close together: their spread, from where one reaches 1 per μm to where all do, is 0.04 eV.", "Up to 9 eV, the mean ε₂, smoothed by 0.1 eV, has 7 peaks, of which the lowest in energy and the most prominent are 3.9 at 2.4 eV, 1.3 at 3.7 eV, 0.93 at 6.9 eV and 1.7 at 8.1 eV.", "The mean index doesn't rise from 656 nm to 486, where it is 1.98 and 1.86, so it has no Abbe number.", "Sunlight (AM1.5G) offers 11.1 mA/cm² above the band gap of 2.17 eV, of which a film 500 nm thick on a mirror, with no reflection at its front, absorbs 9.8. With only the radiative loss of a perfect absorber with that gap, a film's efficiency would be 16.9%. That is as uncertain as the absorption near the edge.", "The shift exceeds the gap that it corrects, so the strength of the absorption near the edge is uncertain. Where that absorption is strong, the index is uncertain too, even at long wavelengths. In a magnet one shift for all transitions is crude, and those within an ion's own shell, which colour many such crystals, are missing.", "The remaining notes are on the crystal's structure and ground state.", "The crystal's relaxation began in space group P-31c with 18 atoms in the primitive cell, and didn't keep that symmetry."]}, "run_times": {"this_property": ["HSE06 single point with band energies (18 atoms, 30 k-points, bands at 8 k-points, spin-polarised): 3.4 min on 16 vCPUs (Intel Xeon).", "r²SCAN+U single point with independent-particle optics (18 atoms, 160 k-points, 40-point k-mesh for the optics, 163 bands, k·p interpolation between the k-points, spin-polarised): 4.5 min on 16 vCPUs (Intel Xeon).", "r²SCAN+U single point with independent-particle optics (18 atoms, 160 k-points, 1 k-point for the optics, 44 empty bands, spin-polarised): 3.8 min on 16 vCPUs (Intel Xeon).", "Together these used 3.1 vCPU-hours."]}}